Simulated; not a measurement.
{"formula": "Nb2AlC", "space_group": "P6_3/mmc", "property": "relaxed structure and ground state", "method": {"name": "BEEF-vdW", "program": "VASP 6.6.1", "in_general": "The crystal is relaxed with density functional theory in VASP, a plane-wave PAW code, using BEEF-vdW, a nonlocal van der Waals functional that was trained on molecules, solids and surfaces, with spin. DFT starts from a learned potential's guess (PET-MAD or PET-OMat) where that lies near the starting structure, and from the starting structure too where the guess goes far. A few collinear magnetic orders are tried wherever a moment survives, and the relaxation keeps the starting symmetry unless such an order lowers it. All this is at 0 K, for perfectly ordered crystals, without zero-point energy, spin–orbit coupling or a Hubbard U. VASP gives the energies, forces and stresses, and our own optimiser moves the atoms and the cell, with the stress corrected for the finite cutoff."}, "structure": {"cell": {"a": 3.115, "c": 13.951}, "sites": [["Nb", "4f", "1/3", "2/3", 0.5894], ["Al", "2c", "1/3", "2/3", 0.25], ["C", "2a", 0, 0, 0]], "relaxed_in": "BEEF-vdW", "starting_structure": "a calculated one from the Materials Project", "before_relaxation": {"space_group": "P6_3/mmc", "cell": {"a": 3.123, "c": 13.938}, "sites": [["Nb", "4f", "1/3", "2/3", 0.5897], ["Al", "2c", "1/3", "2/3", 0.25], ["C", "2a", 0, 0, 0]]}}, "values": {"volume_Å3_per_atom": 14.65, "density_g_per_cm3": 6.37, "formation_energy_eV_per_atom": -0.526, "band_gap_eV": 0.0, "magnetic_order": "none"}, "notes_on_the_results": {"notes": ["Relaxed Nb₂AlC: space group P6_3/mmc, 8 atoms in the primitive cell, 14.65 Å³ per atom, 6.37 g/cm³", "Neighbours: Nb has 3 C at 2.19 Å, 3 Al at 2.87 Å and 9 Nb (3 at 3.08 and 6 at 3.11 Å). Al has 6 Nb at 2.87 Å and 6 Al at 3.11 Å [anticuboctahedron]. C has 6 Nb at 2.19 Å [CNb₆ octahedron].", "Formation energy: −0.526 eV per atom, from bcc Nb (space group Im-3m), fcc Al (space group Fm-3m) and graphite (space group P6_3/mmc).", "Magnetism: no moments. No lower state came from starting with parallel spins.", "Band gap (BEEF-vdW): none, so it is a metal. The density of states at the Fermi level, averaged over about 0.1 eV, is 0.43 per eV per atom."]}, "run_times": {"this_calculation": ["VASP, BEEF-vdW single point, 4 runs (8 atoms): from 24 s (300 k-points, light settings) to 60 s (300 k-points, spin-polarised, light settings) on 16 vCPUs, summing to 2.9 min.", "The learned potential PET-OMat, finite-difference Hessian to precondition DFT's relaxation, 2 runs (8 atoms): 10 to 13 s each on 4 vCPUs (AMD EPYC).", "VASP, BEEF-vdW relaxation, 2 runs (8 atoms): 2.9 min (507 k-points, 4 steps) and 4.3 min (300 k-points, 5 steps) on 16 vCPUs.", "VASP, BEEF-vdW single point with band energies (8 atoms, 507 k-points, bands at 114 k-points): 2.4 min on 16 vCPUs (AMD EPYC).", "Together these used 3.3 vCPU-hours."]}}